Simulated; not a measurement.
{"formula": "Sm2SiO4Te", "space_group": "Pbcm", "property": "lattice thermal conductivity", "of": {"temperature_K": 600}, "method": {"name": "the phonons' Boltzmann equation with three-phonon, four-phonon and isotope scattering, and wave-like tunnelling between branches, on forces from r²SCAN", "program": "Our DFT code, phono3py 4.13 and FourPhonon 1.3, with our own scripts for the force constants", "known_error": "In our test of r²SCAN near 300 K on 44 crystals that are bonded in three dimensions, it lay typically 13% above single crystals' measured values and 50% above polycrystals', and one in ten was off by a factor of 2."}, "notes": ["The conductivity is a mean over directions, for the perfect lattice as it is at 0 K, whether or not that survives to this temperature.", "The force constants were fitted to the forces in 46 randomly displaced supercells, with Born charges found by perturbation theory in our DFT code with r²SCAN.", "The strongest bonds set the cubic forces' share, which says little of a loosely held atom.", "The carriers' medians are weighted by the heat that each mode carries, and that of the free path needn't be the product of the other two. These medians follow whichever modes still carry the heat, so more scattering can raise them.", "Branches are counted from the lowest at each wavevector.", "The phonons' mesh has 147 wavevectors, and a listed mode's share of the heat is that of all its equivalent wavevectors together. The modes nearest Γ also stand for the longer waves that the mesh misses, so their shares, and those of the lowest frequencies, depend on the mesh.", "Tunnelling between branches is in the conductivity, and is left out of the shares of the heat and of the medians.", "The 4f levels of Sm, which scatter phonons and hold heat in a real crystal, are left out.", "An element's sites are numbered in the order in which the structure lists them.", "Wavevectors q are in the reciprocal axes of the conventional cell.", "Our tests of these vibrations against measurement had no crystal with a partly filled 4f shell in the core.", "The values leave out spin–orbit coupling.", "The remaining notes are on the crystal's structure and ground state.", "Sm is calculated as trivalent, with its 4f electrons held in the core, so their moment and levels are left out. Its PAW file is pslibrary's, regenerated with an added f projector that was set by agreement with VASP.", "Sm's empty 4f level may really lie below the conduction band, and narrow the gap.", "The gap in r²SCAN is usually too narrow, unless a real 4f level lies inside it.", "The ground state's values with spin–orbit coupling are our DFT code's without it, plus the changes that VASP finds in r²SCAN, since our DFT code can't add it with our PAW files that hold 4f electrons in the core."], "structure": {"cell": {"a": 6.239, "b": 7.13, "c": 11.138}, "sites": [["Sm", "4c", 0.1113, 0.25, 0], ["Sm", "4d", 0.388, 0.537, 0.25], ["Si", "4c", 0.6125, 0.25, 0], ["O", "8e", 0.2308, 0.5754, 0.0352], ["O", "8e", 0.4492, 0.2324, 0.6159], ["Te", "4d", 0.0963, 0.9173, 0.25]], "relaxed_in": "r²SCAN", "starting_structure": "a measured one from the Crystallography Open Database"}, "values": {"conductivity_W_per_m_K": 1.5, "conductivity_by_axis_W_per_m_K": {"a": 1.5, "b": 1.8, "c": 1.2}, "isotopically_pure_conductivity_W_per_m_K": 1.5, "conductivity_in_100_nm_grains_W_per_m_K": 1.3, "conductivity_by_axis_within_one_100_nm_grain_W_per_m_K": {"a": 1.3, "b": 1.6, "c": 1.1}, "frequency_below_which_heat_is_carried_in_100_nm_grains_cm-1": {"50%": 65, "90%": 291}, "percent_of_heat_by_the_lowest_three_branches_in_100_nm_grains": 41, "lattice_thermal_diffusivity_mm2_per_s": 0.6, "isochoric_heat_capacity_MJ_per_m3_K": 2.46, "heat_carriers": {"median_free_path_nm": 6.1, "median_speed_km_per_s": 2.0, "median_lifetime_ps": 3.3, "percent_of_heat_capacity_that_carries_half_the_heat": 1.3}, "frequency_below_which_heat_is_carried_cm-1": {"50%": 59, "90%": 270}, "percent_of_heat_by_frequency_cm-1": {"0 to 50": 44, "50 to 100": 31, "100 to 150": 9, "150 to 200": 4, "200 to 250": 2, "250 to 300": 2, "300 to 350": 1, "350 to 400": 0, "400 to 450": 2, "over 450": 4}, "percent_of_heat_by_branch": {"1": 17, "2": 20, "3": 9, "4": 8, "5": 3, "6": 2, "7 to 96": 41}, "modes_that_carry_the_most_heat": [{"branch": 4, "at": "q = (1/7, 0, 0)", "equivalent_wavevectors": 2, "frequency_cm-1": 42, "speed_km_per_s": 5.2, "lifetime_ps": 10, "percent_of_heat": 4.7}, {"branch": 3, "at": "q = (0, 1/7, 0)", "equivalent_wavevectors": 2, "frequency_cm-1": 34, "speed_km_per_s": 4.9, "lifetime_ps": 10, "percent_of_heat": 3.4}, {"branch": 1, "at": "q = (0, 1/7, 0)", "equivalent_wavevectors": 2, "frequency_cm-1": 18, "speed_km_per_s": 2.6, "lifetime_ps": 28, "percent_of_heat": 2.7}, {"branch": 2, "at": "q = (0, 1/7, 0)", "equivalent_wavevectors": 2, "frequency_cm-1": 19, "speed_km_per_s": 2.9, "lifetime_ps": 22, "percent_of_heat": 2.6}, {"branch": 2, "at": "q = (1/7, 0, 0)", "equivalent_wavevectors": 2, "frequency_cm-1": 22, "speed_km_per_s": 2.8, "lifetime_ps": 18, "percent_of_heat": 2.4}, {"branch": 2, "at": "q = (0, 0, 1/3)", "equivalent_wavevectors": 2, "frequency_cm-1": 28, "speed_km_per_s": 2.5, "lifetime_ps": 15, "percent_of_heat": 2.4}, {"branch": 2, "at": "q = (1/7, 1/7, 1/3)", "equivalent_wavevectors": 8, "frequency_cm-1": 41, "speed_km_per_s": 2.5, "lifetime_ps": 5.2, "percent_of_heat": 2.0}, {"branch": 2, "at": "q = (1/7, 1/7, 0)", "equivalent_wavevectors": 4, "frequency_cm-1": 29, "speed_km_per_s": 2.7, "lifetime_ps": 9.2, "percent_of_heat": 1.9}], "heat_capacity_weighted_anharmonic_linewidth_percent_of_frequency": 3.7, "cubic_forces_at_classical_thermal_displacements_percent_of_harmonic": 20, "four_phonon_percent_of_heat_carrying_phonons_scattering": 14, "tunnelling_percent_of_conductivity": 23}, "ground_state": {"method": "r²SCAN", "program": "our DFT code", "energy_above_hull_meV_per_atom": 0, "magnetic_order_without_4f_moments": "none"}, "notes_on_the_results": {"notes": ["The conductivity would be 17% higher without four-phonon scattering, and unchanged in the relaxation-time approximation.", "Our own correction for the longest sound waves, which phono3py's mesh samples poorly, gives 10% of the conductivity.", "The grains' walls are taken to scatter every phonon. The conductivity in grains includes 0.34 W/(m K) of tunnelling, which was calculated again with the walls' scattering added to the modes' widths. The values by axis within one grain include tunnelling.", "Tunnelling isn't calculated again for the mean values without four-phonon scattering and with one isotope of each element, but is held at 0.34 W/(m K).", "By the fitted force constants, the lowest optical mode at Γ is 41 cm⁻¹, with 85% of its kinetic energy on Sm (84% on Sm1); and the lowest mode of the waves that double the cell, at q = (0, 0, 1/2), is 39 cm⁻¹, moving the atoms mostly along b, with 57% of its kinetic energy on Sm (36% on Sm1 and 21% on Sm2) and 30% on Te. Under 40 cm⁻¹ the fit can be off by tens of cm⁻¹, and can hide a weak instability. A mode can be low because its atoms are heavy, so these shares needn't show which atom is held most loosely.", "A separate calculation of its harmonic spectrum, by frozen waves, found no imaginary mode at its own wavevectors."]}, "run_times": {"this_property": ["Drawing of randomly displaced supercells: 2 s on 4 vCPUs (AMD EPYC).", "Our DFT code, r²SCAN single point, 50 runs: from 5 s (96 atoms, 2 k-points) to 91 s (160 atoms, 4 k-points) on 16 vCPUs, summing to 23 min.", "Our DFT code, r²SCAN DFPT permittivity and Born charges with their ground state (32 atoms, 36 k-points, 256-point k-mesh for the field's response in a reduced basis): 8.4 min on 16 vCPUs (Intel Xeon).", "phono3py and FourPhonon, phonon Boltzmann transport with three-phonon scattering and randomly sampled four-phonon processes, after a fit of force constants to given forces (32 atoms, 147 three-phonon q-points): 5.5 min on 16 vCPUs (AMD EPYC).", "Together these used 9.7 vCPU-hours."]}}